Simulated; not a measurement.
{"formula": "BaZn(CO3)F2", "space_group": "P6_3/m", "property": "Seebeck coefficient against doping and temperature", "of": {"carriers": "electrons"}, "method": {"name": "Boltzmann equation at a constant relaxation time, on r²SCAN's bands with spin–orbit coupling", "program": "The DFT code and BoltzTraP2 26.3.1", "known_error": "In our only tests with gaps over 1 eV in r²SCAN, on three oxides and TiCoSb, whose gaps reach 2.2 eV, it fell short of all 14 measured coefficients, typically by a third. Our checks add no k-points between the lines that a note describes, so a value can occasionally be off by several times what they show, above all where many bands cross near an edge, as in a supercell."}, "notes": ["Each mass is that of one parabolic band with as many electrons and the same conductivity or Seebeck coefficient.", "The values without an axis are for grains of all orientations side by side.", "While one sign of carrier conducts, the coefficient depends on how the relaxation time changes with energy, and not on its length. The second set of values has scattering in proportion to the density of states, which in doped crystals missed measurements by more, nearly always falling short, and sometimes had the wrong sign.", "Doping only moves the Fermi level in the static crystal's bands, which is crude at 10²¹ per cm³. Phonon drag and polarons are left out, and whether the crystal can be so doped or so heated isn't calculated.", "The remaining notes are on the crystal's structure and ground state.", "The gap in r²SCAN is typically 20 to 30% too narrow, by our tests."], "values": {"net_doping_per_cm3": [1e+18, 1e+19, 1e+20, 1e+21], "seebeck_coefficient_microvolt_per_K": {"300 K": [-413, -221, -75, -29], "600 K": [-506, -310, -136, -58], "900 K": [-569, -372, -191, -88]}, "seebeck_coefficient_with_scattering_by_density_of_states_microvolt_per_K": {"300 K": [-367, -179, -49, 66], "600 K": [-455, -261, -93, 63], "900 K": [-508, -312, -128, 31]}, "seebeck_coefficient_by_axis_microvolt_per_K": {"a": {"300 K": [-413, -221, -75, -33], "600 K": [-507, -311, -137, -60], "900 K": [-570, -374, -192, -88]}, "c": {"300 K": [-413, -221, -74, -19], "600 K": [-504, -308, -133, -51], "900 K": [-565, -369, -186, null]}}, "conductivity_over_relaxation_time_1e18_per_ohm_m_s": {"300 K": [0.051, 0.51, 4.9, 30], "600 K": [0.049, 0.49, 4.8, 27], "900 K": [0.045, 0.45, 4.2, 23]}, "conductivity_over_relaxation_time_by_axis_1e18_per_ohm_m_s": {"a": {"300 K": [0.053, 0.53, 5.0, 33], "600 K": [0.051, 0.51, 4.9, 30], "900 K": [0.047, 0.46, 4.4, 25]}, "c": {"300 K": [0.048, 0.48, 4.5, 25], "600 K": [0.046, 0.46, 4.4, 23], "900 K": [0.041, 0.41, 3.8, 20]}}, "fermi_level_above_the_conduction_band_bottom_eV": {"300 K": [-0.06, 0.01, 0.14, 0.47], "600 K": [-0.17, -0.05, 0.12, 0.43], "900 K": [-0.32, -0.13, 0.08, 0.38]}, "conductivity_mass_in_electron_masses": {"300 K": [0.55, 0.55, 0.58, 0.93], "600 K": [0.57, 0.57, 0.59, 1.0], "900 K": [0.63, 0.63, 0.67, 1.2]}, "seebeck_mass_in_electron_masses": {"300 K": [0.53, 0.54, 0.56, 0.96], "600 K": [0.55, 0.55, 0.57, 0.98], "900 K": [0.6, 0.6, 0.64, 1.0]}, "highest_power_factor_over_relaxation_time_1e10_W_per_m_K2_s": {"300 K": 3.0, "600 K": 9.1, "900 K": 18}, "doping_at_that_power_factor_per_cm3": {"300 K": 3e+19, "600 K": 1e+21, "900 K": 1e+21}, "seebeck_coefficient_at_that_power_factor_microvolt_per_K": {"300 K": -132, "600 K": -58, "900 K": -88}, "with_a_coefficient_of_at_least_100_microvolt_per_K": {"highest_power_factor_over_relaxation_time_1e10_W_per_m_K2_s": {"600 K": 8.8, "900 K": 18}, "doping_at_that_power_factor_per_cm3": {"600 K": 1e+20, "900 K": 6e+20}, "seebeck_coefficient_at_that_power_factor_microvolt_per_K": {"600 K": -120, "900 K": -100}}, "gap_of_these_bands_eV": 5.78}, "structure": {"cell": {"a": 4.853, "c": 9.812}, "sites": [["Ba", "2b", 0, 0, 0], ["Zn", "2c", "1/3", "2/3", 0.25], ["C", "2d", "2/3", "1/3", 0.25], ["O", "6h", 0.3777, 0.1036, 0.25], ["F", "4f", "1/3", "2/3", 0.0456]], "relaxed_in": "r²SCAN", "starting_structure": "a measured one from the Crystallography Open Database"}, "ground_state": {"method": "r²SCAN", "program": "dft", "energy_above_hull_meV_per_atom": 0, "magnetic_order": "none"}, "notes_on_the_results": {"notes": ["The bands have a gap of 5.78 eV, against a gap of 5.78 eV without spin–orbit coupling.", "Within 0.3 eV of their bottom, the conduction bands have minima at Γ (one valley).", "The sums count the calculated bands' states within 1.2 eV of the band edges, with BoltzTraP2's limit on the Fermi function's argument (fd._FD_XMAX) set to 60. For the second set, our script finds the mean squared velocity at each energy in bins of 0.005 meV, on up to eight randomly shifted k-meshes.", "BoltzTraP2 interpolated the bands from 153 k-points that symmetry leaves distinct, and misses further points near the edges by about 1 meV. The crystal's lattice planes lie up to 9.8 Å apart, so each k-point near a band edge was put on a line of 16 across the zone, at right angles to those planes. As a check, the sums were repeated with lines of half as many, and with a Fourier series that is smoother from one line to the next, each time with other random shifts. That changes the given tables of Seebeck coefficients and conductivities by 4% or less, with a coefficient's size taken as at least 86 μV/K and at most 500. Any that it changes by over 5%, or doesn't give, is null, as is an axis's coefficient wherever its conductivity is. So is any mass or power factor that rests on one, or itself changes by over 10%, or whose best doping isn't settled.", "The highest power factor is sought among the dopings of 10¹⁷ to 10²¹ per cm³ that give the coefficient the carriers' own sign, and leave the Fermi level within 0.5 eV of the gap. At 600 and 900 K it is still rising at one of those limits. At 600 and 900 K its coefficient is under 100 μV/K in size, so the carriers' own conduction of heat would leave a poor thermoelectric."]}, "run_times": {"this_property": ["r²SCAN+SOC single point with band energies, 2 runs (16 atoms, 75 k-points): 15 s (bands at 36 k-points) and 23 s (bands at 56 k-points) on 16 vCPUs (AMD EPYC).", "r²SCAN+SOC single point with band energies (16 atoms, 75 k-points, bands at 107 k-points): 3.4 min on 4 vCPUs (Intel Xeon).", "BoltzTraP2, band interpolation and Boltzmann transport, 3 runs (16 atoms, 12 bands): from 14 s (85 irreducible k-points) to 21 s (153 irreducible k-points) on 4 vCPUs (AMD EPYC), summing to 56 s.", "BoltzTraP2, band interpolation and search for valleys (16 atoms, 12 bands, 52 irreducible k-points): 2 s on 4 vCPUs (AMD EPYC).", "Together these used 28 vCPU-minutes."]}}